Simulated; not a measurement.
{"formula": "RbK3Zn4Cl12", "space_group": "R32", "property": "orbital make-up of the electronic states", "method": {"name": "r²SCAN+rVV10, with Löwdin's projections of the states", "program": "our DFT code", "known_error": "In our tests on 61 crystals, our DFT code and VASP agreed within 0.05 eV on a centre and 1 point on a share nine times in ten, but another choice of orbitals often changes a share by 10 to 60% of itself, and typically moves a centre by 0.1 eV, or by 0.3 for an early metal's d and 0.7 for a metal's p."}, "notes": ["Our DFT code projects the states on free atoms' orbitals, made orthogonal by Löwdin's method, and our own script averages over energy, so counts and shares are approximate.", "A shell's centre is the mean energy of the middle 80% of its filled states, over all its element's atoms, and its marks are the means around their 10% and 90% points. Its count includes its share of the bonds, so a formally empty shell has one too.", "In our tests against measurement (in arXiv:1505.05245 and arXiv:2007.11150), r²SCAN put the d states of Zn and Cd 1.6 to 3.2 eV too high.", "Energies are from the valence-band top, and states are counted down to −17 eV. A shell may have gaps between its marks, so its centre is a mean and needn't be a level. Weight in a distant band can pull a mark far out, and the centre too.", "The shares of the highest filled and the lowest empty state are means over any states that are degenerate with them. Those within 0.3 eV can differ, since a flatter band nearby can outweigh that state.", "These states are calculated without spin–orbit coupling, which would split Rb 4p.", "The remaining notes are on the crystal's structure and ground state.", "The gap of a halide in r²SCAN+rVV10 is typically 25 to 35% too narrow, by our tests."], "caution": "Some of these results are doubtful; see the notes after them.", "values": {"filled_shells": {"Rb 4p": {"electrons_per_atom": 6.0, "centre_eV": -8.48, "lower_mark_eV": -8.5, "upper_mark_eV": -8.5}, "K 3p": {"electrons_per_atom": 6.0, "centre_eV": -10.8, "lower_mark_eV": -10.8, "upper_mark_eV": -10.8}, "Zn 3d": {"electrons_per_atom": 10.0, "centre_eV": -4.82, "lower_mark_eV": -4.9, "upper_mark_eV": -3.7}, "Cl 3p": {"electrons_per_atom": 5.7, "centre_eV": -0.92, "lower_mark_eV": -2.8, "upper_mark_eV": -0.2}}, "shares_within_0.3_eV_of_the_valence_band_top_percent": {"Cl 3p": 94, "Zn 3d": 5, "the rest": 1}, "shares_within_0.3_eV_of_the_conduction_band_bottom_percent": {"Cl 3p": 10, "Zn 3d": 1, "the rest": 89}, "shares_of_the_highest_filled_state_percent": {"Cl 3p": 96, "Zn 3d": 3, "the rest": 1}, "shares_of_the_lowest_empty_state_percent": {"Cl 3p": 8, "Zn 3d": 1, "the rest": 91}}, "structure": {"cell": {"a": 14.773, "c": 10.957}, "sites": [["Rb", "3a", 0, 0, 0], ["K", "9d", 0.5378, 0, 0], ["Zn", "3b", 0, 0, 0.5], ["Zn", "9e", 0.4583, 0, 0.5], ["Cl", "9e", 0.6055, 0, 0.5], ["Cl", "9e", 0.8531, 0, 0.5], ["Cl", "18f", 0.0196, 0.2022, 0.1669]], "relaxed_in": "r²SCAN+rVV10", "starting_structure": "a calculated one from the Alexandria database"}, "ground_state": {"method": "r²SCAN+rVV10", "program": "our DFT code", "energy_above_hull_meV_per_atom": 123, "magnetic_order": "none"}, "notes_on_the_results": {"notes": ["The highest energy at which Rb 4p holds most of the states is −8.46 eV, and the next band begins 3.45 eV above that. The highest energy at which K 3p holds most of the states is −10.71 eV, and the next band begins 2.20 eV above that.", "The rest of the states lies in shells that aren't named, such as most elements' outer s, or in no orbital, as between the atoms. At the conduction-band bottom it is so large that the named shells are a poor description. Most metals' empty p shells aren't projected on, so their neighbours' counts and shares take in part of that weight."]}, "run_times": {"this_property": ["Our DFT code, r²SCAN+rVV10 single point with density of states (20 atoms, 3×3×3 k-mesh, 7×7×7 k-mesh for the density of states): 61 s on 16 vCPUs (Intel Xeon)."]}}